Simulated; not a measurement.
{"formula": "BaGa2O4", "space_group": "Cc", "property": "lattice thermal conductivity", "of": {"temperature_K": 300}, "method": {"name": "the phonons' Boltzmann equation with three-phonon, four-phonon and isotope scattering, and wave-like tunnelling between branches, on forces from r²SCAN", "program": "The DFT code, phono3py 4.13 and FourPhonon 1.3, with our own scripts for the force constants", "known_error": "In our test of r²SCAN near 300 K on 44 crystals that are bonded in three dimensions, it lay typically 13% above single crystals' measured values and 50% above polycrystals', and one in ten was off by a factor of 2."}, "notes": ["The crystal is taken as perfectly ordered, and any mixing of its elements on one kind of site, as in a solid solution, would usually lower the conductivity, and greatly if their masses differ widely.", "The conductivity is a mean over directions, for the perfect lattice as it is at 0 K, whether or not that survives to this temperature.", "The force constants were fitted to the forces in 142 randomly displaced supercells, with Born charges found by perturbation theory with r²SCAN.", "The strongest bonds set the cubic forces' share, which says little of a loosely held atom.", "The carriers' medians are weighted by the heat that each mode carries, and that of the free path needn't be the product of the other two. These medians follow whichever modes still carry the heat, so more scattering can raise them.", "Branches are counted from the lowest at each wavevector.", "The phonons' mesh has 630 wavevectors, and a listed mode's share of the heat is that of all its equivalent wavevectors together. The modes nearest Γ also stand for the longer waves that the mesh misses, so their shares, and those of the lowest frequencies, depend on the mesh.", "Tunnelling between branches is in the conductivity, and is left out of the shares of the heat and of the medians.", "An element's sites are numbered in the order in which the structure lists them.", "Wavevectors q are in the reciprocal axes of the conventional cell.", "The remaining notes are on the crystal's structure and ground state.", "The gap in r²SCAN is typically 20 to 30% too narrow, by our tests."], "values": {"conductivity_W_per_m_K": 2.7, "conductivity_by_axis_W_per_m_K": {"a": 2.6, "b": 1.9, "c": 3.1}, "principal_conductivities_W_per_m_K": [1.9, 2.6, 3.6], "isotopically_pure_conductivity_W_per_m_K": 2.7, "conductivity_in_100_nm_grains_W_per_m_K": 1.9, "conductivity_by_axis_within_one_100_nm_grain_W_per_m_K": {"a": 1.9, "b": 1.3, "c": 2.1}, "frequency_below_which_heat_is_carried_in_100_nm_grains_cm-1": {"50%": 49, "90%": 209}, "percent_of_heat_by_the_lowest_three_branches_in_100_nm_grains": 61, "lattice_thermal_diffusivity_mm2_per_s": 1.4, "isochoric_heat_capacity_MJ_per_m3_K": 1.99, "heat_carriers": {"median_free_path_nm": 30, "median_speed_km_per_s": 2.2, "median_lifetime_ps": 13, "percent_of_heat_capacity_that_carries_half_the_heat": 0.63}, "frequency_below_which_heat_is_carried_cm-1": {"50%": 38, "90%": 161}, "percent_of_heat_by_frequency_cm-1": {"0 to 50": 65, "50 to 100": 15, "100 to 150": 8, "150 to 200": 5, "200 to 250": 1, "250 to 300": 1, "over 300": 4}, "percent_of_heat_by_branch": {"1": 22, "2": 27, "3": 23, "4": 4, "5": 2, "6": 2, "7 to 42": 20}, "modes_that_carry_the_most_heat": [{"branch": 3, "at": "q = (1/7, 0, −1/9)", "equivalent_wavevectors": 2, "frequency_cm-1": 36, "speed_km_per_s": 5.2, "lifetime_ps": 30, "percent_of_heat": 3.6}, {"branch": 3, "at": "q = (1/7, 1/5, −1/9)", "equivalent_wavevectors": 4, "frequency_cm-1": 40, "speed_km_per_s": 4.8, "lifetime_ps": 18, "percent_of_heat": 3.0}, {"branch": 3, "at": "q = (0, 1/5, 0)", "equivalent_wavevectors": 2, "frequency_cm-1": 16, "speed_km_per_s": 3.2, "lifetime_ps": 91, "percent_of_heat": 2.9}, {"branch": 2, "at": "q = (0, 0, 1/9)", "equivalent_wavevectors": 2, "frequency_cm-1": 22, "speed_km_per_s": 2.4, "lifetime_ps": 97, "percent_of_heat": 2.8}, {"branch": 1, "at": "q = (1/7, 0, −1/9)", "equivalent_wavevectors": 2, "frequency_cm-1": 12, "speed_km_per_s": 4.0, "lifetime_ps": 35, "percent_of_heat": 2.5}, {"branch": 1, "at": "q = (0, 1/5, 0)", "equivalent_wavevectors": 2, "frequency_cm-1": 11, "speed_km_per_s": 2.1, "lifetime_ps": 160, "percent_of_heat": 2.2}, {"branch": 2, "at": "q = (0, 1/5, 1/9)", "equivalent_wavevectors": 4, "frequency_cm-1": 25, "speed_km_per_s": 2.2, "lifetime_ps": 56, "percent_of_heat": 2.2}, {"branch": 2, "at": "q = (1/7, 0, −1/9)", "equivalent_wavevectors": 2, "frequency_cm-1": 17, "speed_km_per_s": 2.5, "lifetime_ps": 73, "percent_of_heat": 2.1}], "heat_capacity_weighted_anharmonic_linewidth_percent_of_frequency": 2.0, "cubic_forces_at_classical_thermal_displacements_percent_of_harmonic": 17, "four_phonon_percent_of_heat_carrying_phonons_scattering": 12, "tunnelling_percent_of_conductivity": 7}, "structure": {"cell": {"a": 7.554, "b": 13.227, "c": 5.887, "beta": 129.23}, "sites": [["Ba", "4a", 0, 0.1265, 0], ["Ga", "4a", 0.113, 0.4338, 0.7511], ["Ga", "4a", 0.3216, 0.2206, 0.8103], ["O", "4a", 0.1031, 0.2457, 0.4134], ["O", "4a", 0.2318, 0.4835, 0.5756], ["O", "4a", 0.2293, 0.3115, 0.9551], ["O", "4a", 0.3121, 0.0928, 0.9348]], "relaxed_in": "r²SCAN", "starting_structure": "a calculated one from the Alexandria database"}, "ground_state": {"method": "r²SCAN", "program": "dft", "energy_above_hull_meV_per_atom": 58, "magnetic_order": "none"}, "notes_on_the_results": {"notes": ["The direction of the lowest principal value lies along b.", "The conductivity would be 15% higher without four-phonon scattering, and 3% lower in the relaxation-time approximation.", "Our own correction for the longest sound waves, which phono3py's mesh samples poorly, gives 14% of the conductivity.", "The grains' walls are taken to scatter every phonon. The conductivity in grains includes 0.21 W/(m K) of tunnelling, which was calculated again with the walls' scattering added to the modes' widths. The values by axis within one grain include tunnelling.", "Tunnelling isn't calculated again for the mean values without four-phonon scattering and with one isotope of each element, but is held at 0.20 W/(m K).", "By the fitted force constants, the lowest optical mode at Γ is 57 cm⁻¹, with 69% of its kinetic energy on Ba and 22% on Ga (14% on Ga1); and the lowest mode of the waves that double the cell, at q = (1/2, 1/2, 1/2), is 26 cm⁻¹, with 54% of its kinetic energy on Ba, 29% on Ga (18% on Ga2 and 11% on Ga1) and 17% on O. Under 40 cm⁻¹ the fit can be off by tens of cm⁻¹, and can hide a weak instability. A mode can be low because its atoms are heavy, so these shares needn't show which atom is held most loosely.", "A separate calculation of its harmonic spectrum, by frozen waves, found no imaginary mode at its own wavevectors.", "The remaining notes are on the crystal's structure and ground state.", "The crystal lies 58 meV per atom above another structure of this formula, one built by analogy with a form of BaFe₂O₄, in space group Cmc2_1."]}, "run_times": {"this_property": ["Drawing of randomly displaced supercells: 3 s on 4 vCPUs (AMD EPYC).", "r²SCAN single point, 82 runs: from 5 s (56 atoms, 6 k-points) to 15 s (70 atoms, 9 k-points) on 16 vCPUs (AMD EPYC), summing to 13 min.", "r²SCAN single point, 64 runs: from 11 s (42 atoms, 4 k-points) to 26 s (56 atoms, 4 k-points) on 4 vCPUs (AMD EPYC), summing to 19 min.", "r²SCAN DFPT permittivity and Born charges with their ground state (14 atoms, 36 k-points, further k-points of its own for the field's response): 19 s on 16 vCPUs (AMD EPYC).", "phono3py and FourPhonon, phonon Boltzmann transport with three-phonon scattering and randomly sampled four-phonon processes, after a fit of force constants to given forces (14 atoms, 630 three-phonon q-points): 15 min on 16 vCPUs (AMD EPYC).", "Together these used 8.8 vCPU-hours."]}}